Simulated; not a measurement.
{"formula": "CrSi2", "space_group": "P6_222", "property": "surface energy and band edges", "of": {"face": "(1 0 -1 0)", "terminations": ["half a plane of Si, with Cr at 0.63 Å beneath it as cut", "half a plane of Si, with Si at 0.63 Å beneath it as cut"]}, "method": {"name": "r²SCAN on a slab, with HSE06 for the band edges that are marked so", "program": "dft", "known_error": "In our tests on ten faces, ionisation energies were on average 0.4 eV off in HSE06 and 0.8 in r²SCAN, and up to 1.1 and 1.7 too low (MgO), and seven faces' affinities 0.3 and 0.4 eV off on average, and up to 0.9 and 1.2; the surface energy is untested."}, "notes": ["The slab has no spin, so any moment that Cr would take up at the face is left out.", "The band edges given are the crystal's own.", "Broken Si–Si bonds may be left dangling, and a face that rebonds can have a far lower energy and other band edges.", "The surface stress is rough: in our test on one face of a metal, it went from 0.8 to 1.9 N/m with the mesh and the thickness.", "The cut leaves half of one plane on each side, and a face that ends in a whole plane can have very different values.", "The cut breaks 36.3 Cr–Si (2.45 to 2.52 Å), 21.8 Si–Si (2.45 to 2.52 Å) and 7.3 Cr–Cr (3.03 Å) bonds per nm², for the two new faces together.", "The slab's two sides differ, so its energy and stress are their means, and any pair of numbers is in the order of the terminations.", "The slab is bare and stoichiometric. A learned potential (PET-OMat) chose its cut and starting positions, from which r²SCAN relaxed it, with its middle held. A reconstruction may have been missed.", "The remaining notes are on the crystal's structure and ground state.", "A real form can lie above another if it is made at high pressure or temperature. DFT can also misrank two forms, as r²SCAN puts rutile above anatase, and hcp Co above bcc.", "r²SCAN puts the magnetic metals Cr, Fe and Co too low in energy beside many of their compounds, so one that has been made can seem unstable, most of all where that element is among its competing phases.", "In an intermetallic compound, boride, carbide or silicide of a transition metal, the gap in r²SCAN can be too wide as well as too narrow."], "caution": "Some of these results are doubtful; see the notes after them.", "values": {"mean_surface_energy_J_per_m2": 2.45, "ionisation_energy_eV": [4.48, 4.57], "electron_affinity_eV": [3.9, 4.0], "ionisation_energy_hse06_eV": [4.63, 4.67], "electron_affinity_hse06_eV": [3.25, 3.29], "work_function_eV": [4.57, 4.66], "mean_tensile_surface_stress_averaged_over_directions_N_per_m": 2.9, "outer_atoms_move_out_from_slab_middle_A": [{"Si": 0.03}, {"Si": -0.09}]}, "measured": ["Measured on CrSi2 (P6222): work function 3.9 eV (approximate mid-value of reported values).", "Measured on CrSi2 (P6222): work function 3.7 eV.", "Measured on CrSi2 (P6222): work function 3.78 eV.", "Measured on CrSi2 (C40, P6222): work function 3.9 eV."], "structure": {"cell": {"a": 4.365, "c": 6.314}, "sites": [["Cr", "3c", 0.5, 0, 0], ["Si", "6i", 0.1661, 0.3322, 0]], "relaxed_in": "r²SCAN", "starting_structure": "a measured one from the Crystallography Open Database", "slab": {"atoms": 90, "thickness_A": 18.9, "surface_cell": {"a": 4.37, "b": 12.63, "gamma": 90.0}}}, "ground_state": {"method": "r²SCAN", "program": "dft", "energy_above_hull_meV_per_atom": 21, "magnetic_order": "none"}, "notes_on_the_results": {"notes": ["The slab has no gap, because its faces have states of their own or charge passes between them. Moments or a larger reconstruction could open a gap and lower the energy.", "HSE06 was run on a mesh that is coarse for a slab with no gap, so its band edges are less sure.", "Another cut of this face gives 2.56 J/m², as the mean of its two sides.", "Another cut of this face gives 2.55 J/m².", "The remaining notes are on the crystal's structure and ground state.", "The crystal lies 21 meV per atom above another structure of this formula, one from the Materials Project in space group I4/mmm."]}, "run_times": {"this_property": ["The learned potential PET-OMat, first guess at the structure, which DFT may not use (9 atoms): 11 s on 4 vCPUs (Intel Xeon).", "The learned potential PET-OMat, screening and relaxations of candidate slabs, 3 runs (at most 128 atoms): from 44 s (1 face) to 2.4 min (14 faces) on 16 vCPUs, summing to 4.0 min.", "r²SCAN relaxation in a fixed cell, 21 runs (cell with vacuum): from 18 s (18 atoms, 36 k-points, 5 steps) to 27 min (108 atoms, 25 k-points, 5 steps) on 16 vCPUs, summing to 2.0 h.", "r²SCAN single point, 29 runs: from 11 s (36 atoms, 15 k-points, cell with vacuum) to 25 min (108 atoms, 56 k-points, cell with vacuum) on 16 vCPUs, summing to 1.9 h.", "r²SCAN single point, 9 runs: from 20 s (9 atoms, 315 k-points) to 4.2 min (9 atoms, 2,080 k-points) on 4 vCPUs, summing to 11 min.", "r²SCAN single point with band energies (27 atoms, 169 k-points, bands at 34 k-points, cell with vacuum): 57 s on 16 vCPUs (AMD EPYC).", "r²SCAN single point with band energies, 2 runs (9 atoms, bands at 1 k-point): 6 s (245 k-points) and 7 s (180 k-points) on 4 vCPUs (AMD EPYC).", "HSE06 single point with band energies (9 atoms, 180 k-points, bands at 2 k-points): 22 s on 16 vCPUs (AMD EPYC).", "HSE06 single point, 7 runs (cell with vacuum): from 72 s (18 atoms, 25 k-points) to 54 min (72 atoms, 9 k-points) on 16 vCPUs (AMD EPYC), summing to 2.6 h.", "HSE06 single point, with its SCF unconverged, 2 runs (cell with vacuum): 7.2 min (72 atoms, 9 k-points) and 13 min (54 atoms, 10 k-points) on 16 vCPUs (AMD EPYC).", "Together these used 111 vCPU-hours.", "These runs were for 7 cuts of its faces together."]}}